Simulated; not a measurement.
{"formula": "BaGeIrO6", "space_group": "P312", "property": "band gap and magnetic moments under pressure", "method": {"name": "r²SCAN, from cells of slightly less and more volume with the shape and atoms relaxed, at 0 K", "program": "dft", "known_error": "In our tests of r²SCAN on nine mostly stiff crystals without moments, the gap's dE/d ln V was on average 1.0 eV from the measured one and its dE/dP 7 meV per GPa, though a soft crystal's error per GPa can be many times that, and those tests say nothing of a magnet's slopes."}, "notes": ["The slopes leave out spin–orbit coupling, which can change them.", "The remaining notes are on the crystal's structure and ground state.", "The magnetic orders were compared without spin–orbit coupling, which is strong on Ir, and can change which is lowest.", "r²SCAN can choose the wrong magnetic order, or give one to a crystal that really has none."], "caution": "Some of these results are doubtful; see the notes after them.", "values": {"gap_slope_with_pressure_meV_per_GPa": -6.3, "gap_slope_with_log_volume_eV": 0.63, "least_direct_gap_slope_with_log_volume_eV": 0.42, "log_moment_slope_with_log_volume": 0.06, "hydrostatic_bulk_modulus_GPa": 101}, "structure": {"cell": {"a": 5.109, "c": 5.809}, "sites": [["Ba", "1a", 0, 0, 0], ["Ge", "1d", "1/3", "2/3", 0.5], ["Ir", "1f", "2/3", "1/3", 0.5], ["O", "6l", 0.0039, 0.3833, 0.6831]], "relaxed_in": "r²SCAN", "starting_structure": "a calculated one from the Alexandria database"}, "ground_state": {"method": "r²SCAN", "program": "dft", "energy_above_hull_meV_per_atom": 22, "band_gap_eV": 0.45, "band_gap_with_spin_orbit_eV": 0.41, "magnetic_order": "antiferromagnetic", "kind_of_order_is_decided_in_this_method": false}, "notes_on_the_results": {"notes": ["With 2% less and more volume (steps of 0.02 in ln V), and the shape and atoms relaxed, in the same magnetic order, the pressure changes by +2.10 and −1.92 GPa, which is a bulk modulus of 101 GPa. Each 1% of volume changes a by 0.21% and c by 0.58%.", "The r²SCAN gap changes by −14 meV when squeezed and by +11 meV when stretched, so dE/d ln V is 0.63 eV and dE/dP is −6.3 meV per GPa.", "The least direct gap changes by −10 meV when squeezed and by +7 meV when stretched, so its dE/d ln V is 0.42 eV and its dE/dP is −4.2 meV per GPa.", "The integral of the spin density's size, which is 0.32 μB per atom, changes by −0.11% when squeezed and by +0.11% when stretched, so d ln m/d ln V is 0.06.", "A slope of under 1 eV in the volume is within the method's error, so even its sign is unsure.", "The remaining notes are on the crystal's structure and ground state.", "The magnetic order is undecided, since the states that were compared may fill their orbitals differently.", "Without a U, the gap in r²SCAN of a compound with moments on an open d shell can be several times too narrow."]}, "run_times": {"this_property": ["r²SCAN relaxation in a fixed cell, 7 runs (18 atoms, 150 k-points, spin-polarised): from 28 s to 48 s (both of those: 3 steps) on 16 vCPUs (AMD EPYC), summing to 4.8 min.", "r²SCAN single point with band energies, 3 runs (18 atoms, 150 k-points, spin-polarised): from 28 s to 34 s (both of those: bands at 48 k-points) on 16 vCPUs (AMD EPYC), summing to 95 s.", "Together these used 1.7 vCPU-hours."]}}